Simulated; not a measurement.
{"formula": "MnGa2S4", "space_group": "I-42m", "property": "band gap", "method": {"name": "HSE06, without phonons or spin–orbit coupling", "program": "dft", "known_error": "In our tests on eight chalcogenides of divalent manganese, HSE06 missed the measured gap by 0.3 eV on average, and was about 1 eV too narrow in the one oxide."}, "notes": ["Whether the gap is direct is judged in the zone of the magnetic cell, which is twice as large as the crystal's primitive cell and folds its bands.", "Excitations within a partly filled d shell can absorb light far below this gap.", "The remaining notes are on the crystal's structure and ground state.", "r²SCAN can choose the wrong magnetic order, or give one to a crystal that really has none."], "caution": "The crystal's structure or ground state is in some doubt; see the notes after the results.", "structure": {"cell": {"a": 5.189, "c": 11.246}, "sites": [["Mn", "2a", 0, 0, 0], ["Ga", "4d", 0, 0.5, 0.25], ["S", "8i", 0.2371, 0.2371, 0.3722]], "relaxed_in": "r²SCAN", "starting_structure": "a calculated one from the Alexandria database"}, "values": {"band_gap_eV": 2.64, "gap_type": "direct", "least_direct_gap_eV": 2.64}, "measured": ["Measured on MnGa2S4 (I-4): band gap 3.75 eV (single crystal, along c, spectroscopic ellipsometry).", "Measured on MnGa2S4 (I-4): band gap 3.47 eV (single crystal, in the basal plane, spectroscopic ellipsometry)."], "ground_state": {"method": "r²SCAN", "program": "dft", "energy_above_hull_meV_per_atom": 11, "band_gap_eV": 1.78, "magnetic_order": "antiferromagnetic"}, "notes_on_the_results": {"notes": ["The remaining notes are on the crystal's structure and ground state.", "The crystal lies 11 meV per atom above another structure of this formula, one from the Materials Project in space group I-4."]}, "run_times": {"this_property": ["HSE06 single point with band energies (14 atoms, 3×3×3 k-mesh, bands at 7 k-points, spin-polarised): 40 s on 16 vCPUs (AMD EPYC)."]}}